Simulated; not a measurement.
{"formula": "RbTi2(PO4)3", "space_group": "R-3c", "property": "relaxed structure and ground state", "method": {"name": "LAK", "program": "VASP 6.6.1", "in_general": "The crystal is relaxed with density functional theory in VASP, a plane-wave PAW code, using LAK, a meta-GGA functional, with spin. DFT starts from a learned potential's guess (PET-MAD or PET-OMat) where that lies near the starting structure, and from the starting structure too where the guess goes far. A few collinear magnetic orders are tried wherever a moment survives, and the relaxation keeps the starting symmetry unless such an order lowers it. All this is at 0 K, for perfectly ordered crystals, without zero-point energy, spin–orbit coupling, a Hubbard U or long-range dispersion forces. VASP gives the energies, forces and stresses, and our own optimiser moves the atoms and the cell, with the stress corrected for the finite cutoff."}, "values": {"volume_Å3_per_atom": 13.24, "density_g_per_cm3": 3.25, "formation_energy_eV_per_atom": -2.821, "band_gap_eV": 3.17, "least_direct_gap_eV": 3.19, "magnetic_order": "none"}, "structure": {"cell": {"a": 8.35, "c": 23.684}, "sites": [["Rb", "6b", 0, 0, 0], ["Ti", "12c", 0, 0, 0.1512], ["P", "18e", 0.2803, 0, 0.25], ["O", "36f", 0.0306, 0.2006, 0.8983], ["O", "36f", 0.065, 0.2128, 0.1996]], "relaxed_in": "LAK", "starting_structure": "a measured one from the Crystallography Open Database", "before_relaxation": {"space_group": "R-3c", "cell": {"a": 8.29, "c": 23.53}, "sites": [["Rb", "6b", 0, 0, 0], ["Ti", "12c", 0, 0, 0.1514], ["P", "18e", 0.2804, 0, 0.25], ["O", "36f", 0.0304, 0.2008, 0.8982], ["O", "36f", 0.0657, 0.2126, 0.1993]]}}, "measured": ["Measured at 295 K: a = 8.290 Å and c = 23.530 Å (Duhlev, Acta Crystallographica C, 1994; COD 2010095). The relaxed volume is 2.1% larger. In the measured cell, the relaxed fractional coordinates put every atom within 0.01 Å of its measured place."], "notes_on_the_results": {"notes": ["Relaxed RbTi₂(PO₄)₃: space group R-3c, 36 atoms in the primitive cell, 13.24 Å³ per atom, 3.25 g/cm³", "Neighbours: Rb has 12 O (6 at 2.87 and 6 at 3.39 Å) [6 more O at 4.02 Å]. Ti has 6 O at 1.95 Å [TiO₆ octahedron, angles 87 to 97°]. P has 4 O at 1.53 Å. O1 has 1 P at 1.53 Å, 1 Ti at 1.95 Å (P–O–Ti 160°) and 1 Rb at 2.87 Å. O2 has 1 P at 1.53 Å, 1 Ti at 1.95 Å (P–O–Ti 144°) and 1 Rb at 3.39 Å. The shortest Rb–Ti distance is 3.58 Å and Rb–P 3.62 Å.", "Formation energy: −2.821 eV per atom, from bcc Rb (space group Im-3m), ω-Ti (space group P6/mmm, ferrimagnetic in LAK, unlike the real metal; LAK puts this form 16 meV per atom lower than hcp Ti), black P (space group Cmce; measured enthalpies usually start from red P or else from white P, which lies higher) and O₂ molecules.", "Magnetism: no moments survive from a start with parallel spins.", "Band gap (LAK): 3.17 eV, indirect, from Γ to a point near k = (0, 0, 0.9). At their nearest, the two edges' k-points lie 0.24 Å⁻¹ apart. The least direct gap is 3.19 eV, at a point near k = (0, 0, 0.6). Here k is in the reciprocal axes of the conventional cell."]}, "run_times": {"this_calculation": ["The learned potential PET-MAD, first guess at the structure, which DFT may not use (36 atoms): 12 s on 4 vCPUs (Intel Xeon).", "VASP, LAK single point (36 atoms, 16 k-points, spin-polarised, light settings): 11 min on 4 vCPUs (AMD EPYC).", "VASP, LAK single point (36 atoms, 50 k-points): 25 min on 16 vCPUs (AMD EPYC).", "The learned potential PET-OMat, finite-difference Hessian to precondition DFT's relaxation (36 atoms): 13 s on 4 vCPUs (AMD EPYC).", "VASP, LAK relaxation (36 atoms, 16 k-points, 3 steps): 11 min on 16 vCPUs (AMD EPYC).", "VASP, LAK single point with band energies (36 atoms, 25 k-points, bands at 53 k-points): 24 min on 16 vCPUs (AMD EPYC).", "Together these used 17 vCPU-hours."]}}